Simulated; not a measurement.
{"formula": "Ba8CaAu4", "space_group": "C2/m", "property": "magnetic moments under pressure", "method": {"name": "r²SCAN, from cells of slightly less and more volume with the shape and atoms relaxed, at 0 K", "program": "dft", "known_error": "In our tests of r²SCAN on three strongly magnetic metals, the net moment's fall with pressure was within 12% of the measured one in two of them, but three times too small in YFe₂, and in 29 crystals whose d ln m/d ln V was 1 or more, another meta-GGA found no magnetic order in half, and typically differed by a factor of two in the rest."}, "notes": ["The values leave out spin–orbit coupling."], "caution": "The crystal's structure or ground state is in some doubt; see the notes after the results.", "values": {"log_moment_slope_with_log_volume": -1.55, "hydrostatic_bulk_modulus_GPa": 14.3}, "structure": {"cell": {"a": 22.746, "b": 4.728, "c": 15.595, "beta": 130.4}, "sites": [["Ba", "4i", 0.0412, 0, 0.7456], ["Ba", "4i", 0.2987, 0, 0.9304], ["Ba", "4i", 0.3361, 0, 0.6648], ["Ba", "4i", 0.3692, 0, 0.4098], ["Ca", "2a", 0, 0, 0], ["Au", "4i", 0.1462, 0, 0.4623], ["Au", "4i", 0.3317, 0, 0.1685]], "relaxed_in": "r²SCAN", "starting_structure": "a calculated one from the Alexandria database"}, "ground_state": {"method": "r²SCAN", "program": "dft", "energy_above_hull_meV_per_atom": 41, "magnetic_order": "ferromagnetic", "kind_of_order_is_decided_in_this_method": false}, "notes_on_the_results": {"notes": ["With 2% less and more volume (steps of 0.02 in ln V), and the shape and atoms relaxed, in the same magnetic order, the pressure changes by +0.29 and −0.28 GPa, which is a bulk modulus of 14.3 GPa. Each 1% of volume changes a by 0.34%, b by 0.33% and c by 0.37%, and the angles too.", "The integral of the spin density's size, which is 0.16 μB per atom, changes by +3.06% when squeezed and by −3.15% when stretched, so d ln m/d ln V is −1.55. The net moment changes by +0.058 and −0.056 μB per formula unit.", "The remaining notes are on the crystal's structure and ground state.", "The magnetic order is undecided, since no order with opposed spins was tried. DFT often gives a metal weak moments that the real one lacks, so this one's may not be real."]}, "run_times": {"this_property": ["r²SCAN relaxation in a fixed cell, 7 runs (13 atoms, 180 k-points, spin-polarised): from 2.8 min (1 step) to 12 min (3 steps) on 16 vCPUs, summing to 45 min."]}}